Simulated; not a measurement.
{"material": "YGa on SiGe(110)", "family": "metallic compounds on silicon and germanium", "design": {"semiconductor": "SiGe", "face": "(110)", "contact": "YGa"}, "name": "YGa on SiGe(110)", "semiconductor": "SiGe", "semiconductor_face": "(110)", "contact": "YGa", "contact_structure": "relaxed from COD 2310244", "contact_space_group": "Cmcm", "spin": "none, so any magnetic order is left out", "terminating_element": null, "segregated_element": null, "method": "Periodic cells of alternating semiconductor and contact, each with two interfaces and its own orientation of the contact, which takes the strain. The learned potential PET-MAD chose each cell's endings and arrangement. Our DFT code then relaxed all but the semiconductor's middle in r²SCAN (PAW, 480 eV). A barrier joins r²SCAN's Fermi level to the bulk's HSE06 band edges through the electrostatic potential in that middle, with spin–orbit coupling in the valence edge. It and the interface energy are means of the cell's two interfaces. The interface energy is against the bulk semiconductor and the strained contact, whose strain energy is the learned potential's, at the chemical potentials given, which are in the middle of any range that is left free, and against the pure element for any added atoms. That with no reservoir has each cell at the potentials that favour it least, of those that the two crystals allow. A relaxation has settled once its forces are under 0.12 eV/Å and the next step promises under 0.03 eV, or once they are under 0.35 eV/Å and two steps have gained under 0.03 eV.", "check_against_measurements": {"summary": "This method failed its comparison with measurements on such contacts. Against published barriers of 12 compound contacts on Si and Ge, half of them sputtered nitrides and most with one reading, it was 0.30 eV off (root mean square). The difference between two contacts was 0.36 eV off, which is worse than the 0.26 eV of predicting none, and had the right sign in only 7 of 18 pairs that differ by 0.2 eV or more. Three of the nitrides, including the worst miss, had an amorphous layer at the interface, which the calculation lacks, but it fails without them too. SiGe and interface energies are unchecked. So these values are this method's, and aren't known to be a real contact's.", "properties": {}}, "notes": ["every interface is clean and at 0 K; the search lets the outer 3 to 4 Å of each crystal mix, which for a reactive metal can take up most or all of the contact, as that may be only 11 Å thick", "the search is short and can miss the lowest arrangement, and the barriers have no image lowering or band bending", "the k-mesh is shifted to leave out the zone's centre, so states at a band's very edge aren't sampled; a negative barrier means that the Fermi level lies in the band, and its size is rough", "VASP supplied the band edges' small steps from the k-mesh to the true extrema, and the spin–orbit shift", "SiGe is an ordered crystal, which stands for the alloy with equal parts"], "caution": "Some of these results are doubtful; see the notes after them.", "electron_barrier_eV": 0.65, "hole_barrier_eV": 0.38, "hse06_band_gap_eV": 1.03, "interface_energy_J_per_m2": -0.14, "interface_energy_with_no_reservoir_J_per_m2": 0.64, "values_are": "means over the cells", "cells_without_a_result": 0, "barrier_standard_error_eV": 0.09, "barrier_standard_error_is": "from the difference between a cell's two interfaces", "chemical_potentials_against_the_elements_eV": {"Si": 0.01, "Ge": 0.01, "Y": -0.78, "Ga": -0.78}, "cells": [{"contact_face": "(111)", "contact_strains_percent": [2.4, -4.7], "area_angstrom2": 65.2, "formula": "Ga14Ge38Si37Y22", "electron_barrier_eV": 0.65, "hole_barrier_eV": 0.39, "interface_energy_J_per_m2": -0.27, "rough_electron_barriers_at_the_semiconductors_upper_and_lower_faces_from_the_field_in_its_middle_eV": [0.44, 0.85], "k_mesh": [4, 4, 1], "largest_force_eV_per_angstrom": 0.054, "relaxation_settled": true, "thickest_mixed_layer_angstrom": 2.5, "contact_atoms": 36, "contact_atoms_over_3.6_angstrom_from_the_semiconductors": 16, "structure_from_the_learned_potential": {"lattice_angstrom": [[-3.921, 5.545, 0.0], [-7.841, -5.545, 0.0], [2.041, 1.168, 37.786]], "species": ["Y", "Y", "Ga", "Ga", "Si", "Si", "Y", "Y", "Ge", "Ge", "Y", "Y", "Si", "Si", "Ge", "Ge", "Si", "Ge", "Si", "Ge", "Si", "Si", "Ge", "Ge", "Si", "Si", "Si", "Ge", "Ge", "Ge", "Si", "Si", "Si", "Ge", "Ge", "Ge", "Si", "Si", "Si", "Ge", "Ge", "Ge", "Si", "Si", "Si", "Ge", "Ge", "Ge", "Si", "Si", "Si", "Ge", "Ge", "Ge", "Si", "Si", "Si", "Ge", "Ge", "Ge", "Si", "Si", "Si", "Ge", "Ge", "Ge", "Si", "Ge", "Ge", "Ge", "Si", "Si", "Ge", "Si", "Si", "Si", "Ge", "Ge", "Y", "Y", "Ge", "Si", "Ge", "Y", "Y", "Si", "Ge", "Ga", "Y", "Y", "Ga", "Ga", "Ga", "Y", "Y", "Y", "Y", "Ga", "Ga", "Ga", "Ga", "Y", "Y", "Y", "Y", "Ga", "Ga", "Ga", "Ga", "Y", "Y"], "cartesian_positions_angstrom": [[-7.066, 1.183, -14.971], [-1.18, 1.2, -14.883], [-2.78, -1.371, -14.72], [-8.678, -1.374, -14.694], [-4.344, -2.302, -13.013], [-2.481, 3.291, -13.024], [-4.019, 0.702, -12.648], [-9.899, 0.58, -12.442], [-6.834, 1.44, -12.154], [-1.114, 1.548, -12.012], [-7.144, -1.654, -12.036], [-5.368, 4.049, -11.943], [-8.004, 0.099, -9.904], [-3.836, -0.238, -9.921], [-5.83, 1.284, -9.84], [-5.993, -3.891, -9.828], [-3.786, 5.422, -9.834], [-1.887, 1.202, -9.702], [-5.842, 2.761, -7.901], [-7.894, -1.305, -7.879], [-9.767, -2.791, -7.852], [-5.939, -2.706, -7.806], [-3.912, -1.426, -7.842], [-3.864, 4.123, -7.835], [-3.911, -0.004, -5.893], [0.014, -0.022, -5.883], [-7.86, 0.02, -5.884], [-9.818, 1.402, -5.876], [-5.878, 1.386, -5.91], [-1.937, 1.371, -5.885], [-1.96, 2.772, -3.921], [-5.881, -2.772, -3.921], [-5.881, 2.772, -3.921], [-3.921, -1.386, -3.921], [-3.921, 4.158, -3.921], [-7.841, -1.386, -3.921], [-7.841, 0.0, -1.96], [-3.921, 0.0, -1.96], [0.0, 0.0, -1.96], [-1.96, 1.386, -1.96], [-9.802, 1.386, -1.96], [-5.881, 1.386, -1.96], [-5.881, 2.772, 0.0], [-1.96, 2.772, 0.0], [-5.881, -2.772, 0.0], [-7.841, -1.386, 0.0], [-3.921, -1.386, 0.0], [-3.921, 4.158, 0.0], [0.0, 0.0, 1.96], [-7.841, 0.0, 1.96], [-3.921, 0.0, 1.96], [-5.881, 1.386, 1.96], [-1.96, 1.386, 1.96], [-9.802, 1.386, 1.96], [-5.881, -2.772, 3.921], [-5.881, 2.772, 3.921], [-1.96, 2.772, 3.921], [-3.921, 4.158, 3.921], [-7.841, -1.386, 3.921], [-3.921, -1.386, 3.921], [-3.954, -0.007, 5.884], [-0.01, 0.023, 5.862], [-7.812, -0.011, 5.891], [-9.79, 1.365, 5.903], [-5.883, 1.413, 5.908], [-1.98, 1.386, 5.871], [-9.789, -2.669, 7.766], [-3.953, 4.175, 7.802], [-3.983, -1.399, 7.84], [-7.756, -1.397, 7.857], [-5.915, 2.792, 7.899], [-5.871, -2.904, 7.955], [-2.072, 1.378, 9.596], [-4.043, 5.565, 9.766], [-3.997, 0.005, 9.802], [-7.665, 0.032, 9.815], [-5.81, 1.584, 9.984], [-9.823, 1.346, 10.085], [-9.797, -1.579, 11.227], [-4.015, -2.334, 11.413], [-7.011, -1.264, 11.787], [-4.99, 4.58, 11.785], [-2.148, 1.328, 12.258], [-4.972, 1.813, 13.192], [-7.068, -3.722, 13.323], [-5.44, -1.016, 13.644], [-3.42, 4.506, 13.678], [-8.023, 2.514, 14.342], [-8.278, -0.422, 14.381], [-2.458, -0.53, 14.392], [-1.979, 2.55, 14.549], [-3.773, 1.648, 16.207], [-5.709, -3.879, 16.247], [-5.353, -0.937, 16.523], [-3.384, 4.597, 16.548], [-6.606, 2.376, 17.107], [-8.527, -3.178, 17.178], [-2.331, -0.213, 17.348], [-8.206, -0.206, 17.349], [-3.932, -1.12, 19.172], [-9.802, -1.121, 19.175], [-3.576, 1.851, 19.318], [-9.446, 1.848, 19.349], [-6.8, -0.4, 20.027], [-0.926, -0.399, 20.022], [-6.445, 2.561, 20.204], [-8.378, -2.988, 20.236], [-8.065, 1.643, 22.065], [-2.185, 1.65, 22.04], [-3.765, -0.956, 22.233], [-9.662, -0.936, 22.216]]}, "structure_relaxed_in_r2scan": {"lattice_angstrom": [[-3.921, 5.545, 0.0], [-7.841, -5.545, 0.0], [2.075, 1.16, 37.748]], "species": ["Y", "Y", "Ga", "Ga", "Si", "Si", "Y", "Y", "Ge", "Ge", "Y", "Y", "Si", "Si", "Ge", "Ge", "Si", "Ge", "Si", "Ge", "Si", "Si", "Ge", "Ge", "Si", "Si", "Si", "Ge", "Ge", "Ge", "Si", "Si", "Si", "Ge", "Ge", "Ge", "Si", "Si", "Si", "Ge", "Ge", "Ge", "Si", "Si", "Si", "Ge", "Ge", "Ge", "Si", "Si", "Si", "Ge", "Ge", "Ge", "Si", "Si", "Si", "Ge", "Ge", "Ge", "Si", "Si", "Si", "Ge", "Ge", "Ge", "Si", "Ge", "Ge", "Ge", "Si", "Si", "Ge", "Si", "Si", "Si", "Ge", "Ge", "Y", "Y", "Ge", "Si", "Ge", "Y", "Y", "Si", "Ge", "Ga", "Y", "Y", "Ga", "Ga", "Ga", "Y", "Y", "Y", "Y", "Ga", "Ga", "Ga", "Ga", "Y", "Y", "Y", "Y", "Ga", "Ga", "Ga", "Ga", "Y", "Y"], "cartesian_positions_angstrom": [[-7.081, 1.162, -14.978], [-1.194, 1.201, -14.889], [-2.808, -1.377, -14.696], [-8.675, -1.373, -14.701], [-4.335, -2.316, -12.957], [-2.444, 3.285, -13.01], [-4.017, 0.673, -12.668], [-9.914, 0.571, -12.475], [-6.771, 1.461, -12.166], [-1.122, 1.529, -11.998], [-7.17, -1.692, -11.953], [-5.391, 4.06, -11.878], [-8.014, 0.12, -9.865], [-3.839, -0.184, -9.908], [-5.848, 1.299, -9.808], [-6.011, -3.897, -9.828], [-3.786, 5.417, -9.806], [-1.872, 1.216, -9.664], [-5.844, 2.783, -7.873], [-7.895, -1.305, -7.861], [-9.758, -2.797, -7.817], [-5.935, -2.696, -7.807], [-3.918, -1.408, -7.851], [-3.852, 4.115, -7.82], [-3.906, -0.008, -5.893], [0.019, -0.025, -5.877], [-7.858, 0.03, -5.876], [-9.821, 1.41, -5.879], [-5.874, 1.384, -5.904], [-1.934, 1.361, -5.872], [-1.96, 2.772, -3.921], [-5.881, -2.772, -3.921], [-5.881, 2.772, -3.921], [-3.921, -1.386, -3.921], [-3.921, 4.158, -3.921], [-7.841, -1.386, -3.921], [-7.841, 0.0, -1.96], [-3.921, 0.0, -1.96], [0.0, 0.0, -1.96], [-1.96, 1.386, -1.96], [-9.802, 1.386, -1.96], [-5.881, 1.386, -1.96], [-5.881, 2.772, 0.0], [-1.96, 2.772, 0.0], [-5.881, -2.772, 0.0], [-7.841, -1.386, 0.0], [-3.921, -1.386, 0.0], [-3.921, 4.158, 0.0], [0.0, 0.0, 1.96], [-7.841, 0.0, 1.96], [-3.921, 0.0, 1.96], [-5.881, 1.386, 1.96], [-1.96, 1.386, 1.96], [-9.802, 1.386, 1.96], [-5.881, -2.772, 3.921], [-5.881, 2.772, 3.921], [-1.96, 2.772, 3.921], [-3.921, 4.158, 3.921], [-7.841, -1.386, 3.921], [-3.921, -1.386, 3.921], [-3.954, -0.004, 5.869], [0.001, 0.012, 5.871], [-7.821, -0.013, 5.884], [-9.79, 1.368, 5.902], [-5.89, 1.412, 5.907], [-1.974, 1.38, 5.89], [-9.793, -2.674, 7.8], [-3.957, 4.165, 7.814], [-3.987, -1.391, 7.812], [-7.765, -1.387, 7.869], [-5.922, 2.792, 7.894], [-5.88, -2.895, 7.941], [-2.09, 1.324, 9.61], [-4.036, 5.572, 9.762], [-4.03, -0.026, 9.791], [-7.672, 0.06, 9.797], [-5.799, 1.592, 9.988], [-9.825, 1.371, 10.09], [-9.786, -1.553, 11.17], [-3.993, -2.338, 11.417], [-7.015, -1.251, 11.751], [-4.964, 4.61, 11.81], [-2.209, 1.335, 12.209], [-4.956, 1.87, 13.205], [-7.096, -3.704, 13.278], [-5.47, -0.985, 13.605], [-3.371, 4.53, 13.648], [-8.04, 2.565, 14.353], [-8.282, -0.382, 14.334], [-2.447, -0.506, 14.352], [-1.953, 2.555, 14.499], [-3.746, 1.634, 16.191], [-5.71, -3.875, 16.245], [-5.361, -0.916, 16.506], [-3.402, 4.594, 16.521], [-6.636, 2.373, 17.071], [-8.543, -3.185, 17.132], [-2.323, -0.217, 17.33], [-8.217, -0.204, 17.32], [-3.926, -1.112, 19.167], [-9.792, -1.122, 19.16], [-3.574, 1.841, 19.302], [-9.443, 1.838, 19.341], [-6.791, -0.391, 19.972], [-0.906, -0.402, 19.975], [-6.441, 2.556, 20.16], [-8.376, -3.003, 20.189], [-8.039, 1.63, 22.065], [-2.156, 1.637, 22.016], [-3.714, -0.976, 22.24], [-9.632, -0.955, 22.205]]}}, {"contact_face": "(111)", "contact_strains_percent": [2.4, -4.7], "area_angstrom2": 65.2, "formula": "Ga13Ge40Si39Y20", "electron_barrier_eV": 0.65, "hole_barrier_eV": 0.39, "interface_energy_J_per_m2": -0.02, "rough_electron_barriers_at_the_semiconductors_upper_and_lower_faces_from_the_field_in_its_middle_eV": [0.47, 0.82], "k_mesh": [4, 4, 1], "largest_force_eV_per_angstrom": 0.055, "relaxation_settled": true, "thickest_mixed_layer_angstrom": 3.2, "contact_atoms": 33, "contact_atoms_over_3.6_angstrom_from_the_semiconductors": 14, "structure_from_the_learned_potential": {"lattice_angstrom": [[3.921, 5.545, 0.0], [-7.841, 5.545, 0.0], [-3.794, -1.141, 37.591]], "species": ["Y", "Y", "Ga", "Ga", "Ge", "Y", "Ga", "Y", "Si", "Si", "Y", "Y", "Si", "Ge", "Ge", "Y", "Ge", "Si", "Ge", "Si", "Si", "Ge", "Ge", "Si", "Ge", "Si", "Si", "Ge", "Si", "Si", "Si", "Ge", "Ge", "Ge", "Si", "Si", "Si", "Ge", "Ge", "Ge", "Si", "Si", "Si", "Ge", "Ge", "Ge", "Si", "Si", "Si", "Ge", "Ge", "Ge", "Si", "Si", "Si", "Ge", "Ge", "Ge", "Si", "Si", "Si", "Ge", "Ge", "Ge", "Si", "Si", "Si", "Ge", "Ge", "Ge", "Ge", "Si", "Si", "Si", "Ge", "Ge", "Si", "Ge", "Ge", "Si", "Si", "Ge", "Y", "Ge", "Ge", "Ge", "Y", "Y", "Si", "Ge", "Si", "Si", "Ga", "Y", "Ga", "Y", "Y", "Y", "Ga", "Ga", "Ga", "Ga", "Y", "Y", "Y", "Y", "Ga", "Ga", "Ga", "Ga", "Y", "Y"], "cartesian_positions_angstrom": [[1.372, 6.198, -16.352], [-4.486, 6.196, -16.251], [0.354, 1.274, -16.061], [-1.61, 6.869, -16.031], [-0.971, 2.501, -14.209], [-3.841, 3.223, -14.22], [-3.015, 8.247, -14.107], [1.855, 3.293, -14.2], [1.543, 6.153, -13.494], [-4.408, 6.236, -13.35], [-1.3, 5.597, -13.227], [-3.334, 11.203, -12.813], [-1.649, 8.414, -11.957], [1.108, 4.435, -11.719], [-3.652, 4.423, -11.652], [-4.344, 8.25, -11.088], [-1.907, 1.72, -10.046], [3.641, 5.434, -9.885], [-1.84, 6.929, -9.868], [0.23, 5.643, -9.824], [-3.95, 5.596, -9.637], [-6.149, 6.72, -9.742], [-3.984, 9.621, -7.895], [-1.919, 8.344, -7.894], [0.018, 4.212, -7.866], [-1.901, 2.773, -7.88], [1.88, 2.697, -7.872], [-3.852, 4.151, -7.751], [-3.919, 5.574, -5.85], [-7.86, 5.5, -5.917], [0.022, 5.566, -5.89], [-1.948, 6.95, -5.905], [-5.909, 6.909, -5.876], [1.987, 6.949, -5.898], [-1.96, 8.317, -3.921], [-5.881, 8.317, -3.921], [-1.96, 2.772, -3.921], [-3.921, 4.158, -3.921], [-3.921, 9.703, -3.921], [0.0, 4.158, -3.921], [-3.921, 5.545, -1.96], [0.0, 0.0, -1.96], [0.0, 5.545, -1.96], [-1.96, 6.931, -1.96], [-5.881, 6.931, -1.96], [1.96, 6.931, -1.96], [-1.96, 8.317, 0.0], [-5.881, 8.317, 0.0], [-1.96, 2.772, 0.0], [-3.921, 4.158, 0.0], [-3.921, 9.703, 0.0], [0.0, 4.158, 0.0], [-3.921, 5.545, 1.96], [-7.841, 5.545, 1.96], [0.0, 5.545, 1.96], [-1.96, 6.931, 1.96], [-5.881, 6.931, 1.96], [1.96, 6.931, 1.96], [-1.96, 8.317, 3.921], [1.96, 2.772, 3.921], [-1.96, 2.772, 3.921], [-3.921, 4.158, 3.921], [-3.921, 9.703, 3.921], [0.0, 4.158, 3.921], [-3.93, 5.512, 5.924], [-7.83, 5.546, 5.916], [-0.009, 5.548, 5.859], [-1.979, 6.916, 5.867], [-5.859, 6.914, 5.854], [1.952, 6.934, 5.908], [-0.017, 4.06, 7.717], [-5.858, 8.328, 7.77], [-1.944, 8.273, 7.856], [-2.012, 2.737, 7.915], [-3.932, 9.756, 7.934], [-3.923, 4.196, 7.954], [0.114, 5.446, 9.616], [-5.893, 7.208, 9.839], [-1.787, 6.81, 9.861], [-0.071, 0.283, 9.918], [-3.917, 5.779, 9.919], [-2.102, 1.551, 10.035], [-2.057, 9.494, 10.575], [0.292, 4.045, 11.583], [-4.018, 4.905, 12.335], [-3.769, 10.619, 12.503], [0.013, 7.315, 12.57], [-5.939, 7.425, 12.74], [-3.137, 8.173, 12.917], [-1.722, 5.008, 12.974], [-1.099, 2.537, 13.01], [1.859, 5.031, 13.136], [-4.613, 9.144, 14.859], [-5.608, 4.308, 14.799], [-2.622, 3.547, 14.921], [0.191, 4.268, 15.2], [-2.908, 6.55, 15.359], [-0.934, 0.987, 15.48], [-0.06, 7.186, 15.808], [-5.887, 7.145, 15.822], [-1.44, 8.455, 17.56], [0.561, 2.789, 17.677], [-2.412, 3.524, 17.835], [-4.385, 9.068, 17.805], [-5.62, 5.795, 18.486], [0.256, 5.811, 18.485], [-2.697, 6.478, 18.576], [-0.756, 0.872, 18.645], [-4.083, 7.676, 20.44], [-2.117, 2.103, 20.462], [-1.185, 8.318, 20.694], [0.788, 2.777, 20.703]]}, "structure_relaxed_in_r2scan": {"lattice_angstrom": [[3.921, 5.545, 0.0], [-7.841, 5.545, 0.0], [-3.816, -1.183, 37.581]], "species": ["Y", "Y", "Ga", "Ga", "Ge", "Y", "Ga", "Y", "Si", "Si", "Y", "Y", "Si", "Ge", "Ge", "Y", "Ge", "Si", "Ge", "Si", "Si", "Ge", "Ge", "Si", "Ge", "Si", "Si", "Ge", "Si", "Si", "Si", "Ge", "Ge", "Ge", "Si", "Si", "Si", "Ge", "Ge", "Ge", "Si", "Si", "Si", "Ge", "Ge", "Ge", "Si", "Si", "Si", "Ge", "Ge", "Ge", "Si", "Si", "Si", "Ge", "Ge", "Ge", "Si", "Si", "Si", "Ge", "Ge", "Ge", "Si", "Si", "Si", "Ge", "Ge", "Ge", "Ge", "Si", "Si", "Si", "Ge", "Ge", "Si", "Ge", "Ge", "Si", "Si", "Ge", "Y", "Ge", "Ge", "Ge", "Y", "Y", "Si", "Ge", "Si", "Si", "Ga", "Y", "Ga", "Y", "Y", "Y", "Ga", "Ga", "Ga", "Ga", "Y", "Y", "Y", "Y", "Ga", "Ga", "Ga", "Ga", "Y", "Y"], "cartesian_positions_angstrom": [[1.337, 6.231, -16.364], [-4.482, 6.224, -16.264], [0.346, 1.313, -16.118], [-1.6, 6.885, -16.069], [-1.007, 2.512, -14.277], [-3.86, 3.21, -14.208], [-3.025, 8.216, -14.068], [1.836, 3.313, -14.181], [1.533, 6.152, -13.476], [-4.487, 6.302, -13.371], [-1.344, 5.614, -13.225], [-3.354, 11.245, -12.703], [-1.654, 8.411, -11.927], [1.035, 4.384, -11.737], [-3.77, 4.522, -11.708], [-4.367, 8.261, -11.052], [-1.875, 1.707, -10.049], [3.674, 5.436, -9.827], [-1.828, 6.922, -9.861], [0.262, 5.622, -9.823], [-3.935, 5.602, -9.634], [-6.141, 6.733, -9.684], [-3.964, 9.614, -7.858], [-1.91, 8.334, -7.874], [0.021, 4.206, -7.856], [-1.887, 2.759, -7.882], [1.895, 2.705, -7.824], [-3.84, 4.139, -7.757], [-3.913, 5.566, -5.854], [-7.859, 5.506, -5.897], [0.032, 5.561, -5.883], [-1.935, 6.938, -5.897], [-5.904, 6.898, -5.859], [1.986, 6.955, -5.894], [-1.96, 8.317, -3.921], [-5.881, 8.317, -3.921], [-1.96, 2.772, -3.921], [-3.921, 4.158, -3.921], [-3.921, 9.703, -3.921], [0.0, 4.158, -3.921], [-3.921, 5.545, -1.96], [0.0, 0.0, -1.96], [0.0, 5.545, -1.96], [-1.96, 6.931, -1.96], [-5.881, 6.931, -1.96], [1.96, 6.931, -1.96], [-1.96, 8.317, 0.0], [-5.881, 8.317, 0.0], [-1.96, 2.772, 0.0], [-3.921, 4.158, 0.0], [-3.921, 9.703, 0.0], [0.0, 4.158, 0.0], [-3.921, 5.545, 1.96], [-7.841, 5.545, 1.96], [0.0, 5.545, 1.96], [-1.96, 6.931, 1.96], [-5.881, 6.931, 1.96], [1.96, 6.931, 1.96], [-1.96, 8.317, 3.921], [1.96, 2.772, 3.921], [-1.96, 2.772, 3.921], [-3.921, 4.158, 3.921], [-3.921, 9.703, 3.921], [0.0, 4.158, 3.921], [-3.927, 5.519, 5.914], [-7.827, 5.548, 5.912], [-0.007, 5.534, 5.865], [-1.972, 6.918, 5.871], [-5.857, 6.918, 5.855], [1.95, 6.924, 5.902], [-0.015, 4.037, 7.722], [-5.852, 8.308, 7.777], [-1.937, 8.272, 7.859], [-2.006, 2.707, 7.906], [-3.93, 9.749, 7.932], [-3.899, 4.187, 7.936], [0.118, 5.443, 9.595], [-5.855, 7.197, 9.848], [-1.768, 6.831, 9.893], [-0.075, 0.286, 9.909], [-3.877, 5.758, 9.875], [-2.098, 1.559, 10.037], [-2.041, 9.531, 10.536], [0.26, 4.037, 11.573], [-3.994, 4.891, 12.304], [-3.755, 10.626, 12.495], [0.02, 7.331, 12.542], [-5.964, 7.428, 12.73], [-3.172, 8.2, 12.886], [-1.707, 5.076, 12.966], [-1.13, 2.609, 13.011], [1.873, 4.993, 13.11], [-4.626, 9.133, 14.824], [-5.604, 4.335, 14.724], [-2.639, 3.59, 14.9], [0.187, 4.308, 15.159], [-2.934, 6.606, 15.316], [-0.932, 1.02, 15.405], [-0.074, 7.23, 15.78], [-5.909, 7.163, 15.816], [-1.426, 8.481, 17.557], [0.568, 2.828, 17.68], [-2.409, 3.537, 17.832], [-4.396, 9.08, 17.786], [-5.618, 5.809, 18.472], [0.264, 5.837, 18.406], [-2.709, 6.504, 18.54], [-0.759, 0.898, 18.607], [-4.099, 7.676, 20.429], [-2.13, 2.089, 20.448], [-1.195, 8.282, 20.666], [0.795, 2.736, 20.736]]}}, {"contact_face": "(110)", "contact_strains_percent": [-3.6, -5.0], "area_angstrom2": 43.5, "formula": "Ga12Ge27Si25Y18", "electron_barrier_eV": 0.67, "hole_barrier_eV": 0.36, "interface_energy_J_per_m2": -0.13, "k_mesh": [4, 4, 1], "largest_force_eV_per_angstrom": 0.081, "relaxation_settled": true, "thickest_mixed_layer_angstrom": 1.9, "contact_atoms": 30, "contact_atoms_over_3.6_angstrom_from_the_semiconductors": 20, "structure_from_the_learned_potential": {"lattice_angstrom": [[3.921, 5.545, 0.0], [-3.921, 5.545, 0.0], [-0.011, -2.212, 41.622]], "species": ["Ga", "Ga", "Ga", "Ga", "Y", "Y", "Y", "Y", "Ge", "Ge", "Ge", "Si", "Y", "Si", "Si", "Ge", "Ge", "Si", "Si", "Ge", "Ge", "Si", "Si", "Ge", "Ge", "Si", "Si", "Ge", "Ge", "Si", "Si", "Ge", "Ge", "Si", "Si", "Ge", "Ge", "Si", "Si", "Ge", "Ge", "Si", "Si", "Ge", "Ge", "Si", "Si", "Ge", "Ge", "Ge", "Ge", "Si", "Si", "Si", "Si", "Ge", "Ge", "Y", "Ge", "Ge", "Si", "Si", "Y", "Y", "Y", "Y", "Ga", "Ga", "Ga", "Ga", "Y", "Y", "Y", "Y", "Ga", "Ga", "Ga", "Ga", "Y", "Y", "Y", "Y"], "cartesian_positions_angstrom": [[0.006, 6.809, -17.012], [0.004, 1.265, -17.011], [-1.954, 5.358, -16.327], [1.966, 5.345, -16.306], [1.964, 8.196, -15.262], [-1.955, 8.183, -15.224], [0.032, 11.035, -13.978], [-0.024, 5.49, -13.98], [0.026, 8.315, -13.034], [-0.017, 2.77, -13.035], [1.964, 6.848, -12.302], [-1.956, 7.096, -12.221], [-1.954, 4.067, -11.151], [-0.047, 11.038, -9.892], [0.058, 5.494, -9.885], [-1.953, 6.9, -9.794], [1.967, 6.88, -9.751], [-1.954, 8.33, -7.872], [1.966, 8.364, -7.835], [-0.003, 9.733, -7.86], [0.02, 4.187, -7.857], [-3.915, 5.548, -5.88], [-0.001, 5.548, -5.878], [-1.956, 6.938, -5.902], [1.964, 6.928, -5.891], [-1.96, 8.317, -3.921], [-1.96, 2.772, -3.921], [0.0, 9.703, -3.921], [0.0, 4.158, -3.921], [0.0, 0.0, -1.96], [0.0, 5.545, -1.96], [-1.96, 6.931, -1.96], [1.96, 6.931, -1.96], [-1.96, 8.317, 0.0], [-1.96, 2.772, 0.0], [0.0, 9.703, 0.0], [0.0, 4.158, 0.0], [-3.921, 5.545, 1.96], [0.0, 5.545, 1.96], [-1.96, 6.931, 1.96], [1.96, 6.931, 1.96], [1.96, 2.772, 3.921], [-1.96, 2.772, 3.921], [0.0, 9.703, 3.921], [0.0, 4.158, 3.921], [-3.924, 5.547, 5.9], [-0.004, 5.538, 5.898], [-1.958, 6.929, 5.88], [1.953, 6.928, 5.878], [-0.007, 4.132, 7.853], [-0.006, 9.656, 7.85], [1.964, 8.288, 7.855], [-1.978, 8.288, 7.859], [-0.009, 5.581, 9.781], [-0.008, 0.06, 9.784], [2.009, 6.975, 9.854], [-2.024, 6.977, 9.861], [-0.006, 8.428, 11.102], [-0.005, 5.352, 12.177], [-0.005, 0.032, 12.268], [-2.022, 4.16, 13.001], [2.006, 4.163, 13.002], [-1.962, 6.983, 13.941], [1.946, 6.983, 13.942], [-0.01, 4.288, 15.158], [-0.01, 9.811, 15.218], [-0.008, 1.584, 16.26], [-0.007, 7.105, 16.276], [-1.968, 5.66, 16.958], [1.952, 5.66, 16.958], [1.95, 2.924, 18.161], [-1.963, 2.925, 18.161], [-0.008, 0.26, 19.256], [-0.007, 5.808, 19.26], [-0.006, 8.64, 20.472], [-0.006, 3.095, 20.473], [1.954, 7.16, 21.095], [-1.966, 7.161, 21.094], [1.955, 4.45, 22.317], [-1.966, 4.446, 22.316], [-0.002, 1.786, 23.415], [-0.01, 7.33, 23.415]]}, "structure_relaxed_in_r2scan": {"lattice_angstrom": [[3.921, 5.545, 0.0], [-3.921, 5.545, 0.0], [-0.01, -2.236, 41.688]], "species": ["Ga", "Ga", "Ga", "Ga", "Y", "Y", "Y", "Y", "Ge", "Ge", "Ge", "Si", "Y", "Si", "Si", "Ge", "Ge", "Si", "Si", "Ge", "Ge", "Si", "Si", "Ge", "Ge", "Si", "Si", "Ge", "Ge", "Si", "Si", "Ge", "Ge", "Si", "Si", "Ge", "Ge", "Si", "Si", "Ge", "Ge", "Si", "Si", "Ge", "Ge", "Si", "Si", "Ge", "Ge", "Ge", "Ge", "Si", "Si", "Si", "Si", "Ge", "Ge", "Y", "Ge", "Ge", "Si", "Si", "Y", "Y", "Y", "Y", "Ga", "Ga", "Ga", "Ga", "Y", "Y", "Y", "Y", "Ga", "Ga", "Ga", "Ga", "Y", "Y", "Y", "Y"], "cartesian_positions_angstrom": [[0.011, 6.816, -17.035], [0.001, 1.272, -17.035], [-1.955, 5.356, -16.336], [1.967, 5.338, -16.302], [1.966, 8.193, -15.21], [-1.954, 8.181, -15.21], [0.042, 11.055, -13.989], [-0.03, 5.511, -13.991], [0.011, 8.324, -13.0], [0.001, 2.78, -13.001], [1.966, 6.827, -12.302], [-1.954, 7.085, -12.184], [-1.953, 4.045, -11.099], [-0.037, 11.05, -9.841], [0.048, 5.506, -9.839], [-1.955, 6.906, -9.766], [1.966, 6.855, -9.734], [-1.957, 8.34, -7.853], [1.964, 8.351, -7.82], [-0.002, 9.724, -7.838], [0.01, 4.18, -7.836], [-3.91, 5.542, -5.875], [-0.007, 5.543, -5.874], [-1.959, 6.94, -5.898], [1.962, 6.921, -5.885], [-1.96, 8.317, -3.921], [-1.96, 2.772, -3.921], [0.0, 9.703, -3.921], [0.0, 4.158, -3.921], [0.0, 0.0, -1.96], [0.0, 5.545, -1.96], [-1.96, 6.931, -1.96], [1.96, 6.931, -1.96], [-1.96, 8.317, 0.0], [-1.96, 2.772, 0.0], [0.0, 9.703, 0.0], [0.0, 4.158, 0.0], [-3.921, 5.545, 1.96], [0.0, 5.545, 1.96], [-1.96, 6.931, 1.96], [1.96, 6.931, 1.96], [1.96, 2.772, 3.921], [-1.96, 2.772, 3.921], [0.0, 9.703, 3.921], [0.0, 4.158, 3.921], [-3.922, 5.551, 5.891], [-0.001, 5.538, 5.892], [-1.954, 6.932, 5.87], [1.952, 6.932, 5.87], [-0.002, 4.14, 7.845], [-0.002, 9.669, 7.837], [1.968, 8.295, 7.829], [-1.972, 8.295, 7.829], [-0.003, 5.604, 9.746], [-0.003, 0.079, 9.77], [2.02, 6.983, 9.827], [-2.026, 6.983, 9.827], [-0.003, 8.443, 11.063], [-0.004, 5.358, 12.14], [-0.005, 0.046, 12.274], [-2.004, 4.148, 12.958], [1.996, 4.148, 12.959], [-1.947, 6.966, 13.936], [1.938, 6.966, 13.936], [-0.004, 4.295, 15.118], [-0.004, 9.815, 15.151], [-0.004, 1.596, 16.25], [-0.004, 7.111, 16.281], [-1.968, 5.655, 16.965], [1.96, 5.654, 16.966], [1.952, 2.931, 18.19], [-1.962, 2.931, 18.188], [-0.004, 0.259, 19.227], [-0.005, 5.805, 19.233], [-0.004, 8.657, 20.491], [-0.004, 3.114, 20.49], [1.956, 7.131, 21.123], [-1.965, 7.128, 21.124], [1.956, 4.438, 22.386], [-1.964, 4.436, 22.384], [-0.0, 1.765, 23.427], [-0.008, 7.309, 23.429]]}}], "notes_on_the_results": {"notes": ["in all of its cells the two crystals have mixed, so the interface isn't abrupt: the barrier there is that of the mixed layer found, and not of the contact's own crystal and face, and the interface energy includes the heat of that reaction, as far as this thin cell and short search let it go", "the search could add or remove atoms at the chemical potentials given, as if from a reservoir, and the interface energy includes what that gained; had the two crystals been their only source, with pure elements left over, the same cells would give 0.64 J/m², or less if those elements reacted in turn"]}, "run_times": ["structure search with the learned potential PET-MAD, 7 runs (82 to 195 atoms): 366 to 844 s each on 16 vCPUs (AMD EPYC).", "r²SCAN relaxation in our DFT code, 3 runs (82 to 112 atoms): 45 to 95 s each on 16 vCPUs (AMD EPYC, Intel Xeon).", "r²SCAN single point in our DFT code (111 atoms): 519 s on 16 vCPUs (Intel Xeon).", "r²SCAN single point in our DFT code, 2 runs (82 to 112 atoms): 68 to 129 s each on 16 vCPUs (AMD EPYC, Intel Xeon)."]}